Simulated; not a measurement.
{"property": "capture of carriers at a defect's level", "host": "α-quartz SiO₂", "formula": "SiO2", "space_group": "P3_221", "defect": "a vacancy of O next to a vacancy of O", "symbol": "v_O–v_O", "level": "(+2/+1)", "series": ["Capture at the levels of v_O–v_O in α-quartz SiO₂", "Capture at the (+2/+1) level of v_O in α-quartz SiO₂, alone and with a neighbouring defect"], "method": "Every value is calculated by DFT, and not measured, in our plane-wave PAW DFT code. Each is under its method's name: the screened hybrid HSE06; DD-r²SCAN, which is r²SCAN with a share of 1/ε∞ = 0.417 of unscreened exact exchange; the middle-range hybrid HISS; or plain r²SCAN, whose gap is too narrow. The cell has 144 sites, on r²SCAN's lattice, with one mean-value k-point and smooth cutoffs centred on 510 eV (HSE06 and HISS) and 540 eV (DD-r²SCAN and r²SCAN). Each charge's start came from a search of many sites, shapes and spins in r²SCAN and HSE06, on an earlier build. HSE06 relaxed those starts. To find two states that a downhill path joins, one charge's structure is then given the other charge and relaxed. Each method relaxed both states at those spins, and followed each along the line through the minima, with closed shells kept unpolarised. Lower electronic states were searched for at both minima's structures, and not at the other points. The points take a looser SCF tolerance than the default, which moved a test's energy by under 0.2 meV. Where the carrier leaves its orbital on the defect, the difference of the two curves is extended as a straight line. Levels have Kumagai and Oba's correction (Phys. Rev. B 89, 195205), and count from that method's own band edges. The ions beyond the cell are added, as a second vibration that a point charge displaces, to the relaxation energies, Huang–Rhys factors, light, barriers and cross-sections. Cross-sections follow Alkauskas, Yan and Van de Walle (Phys. Rev. B 90, 075202), on each method's anharmonic curves. All take HSE06's electron–phonon coupling with the bands within 26 meV of the edge, uncorrected for the cell's charge, and a point charge's Sommerfeld factor at HSE06's harmonic mean mass. That analysis is by our own code. There is no spin–orbit coupling, dispersion term, vibrational entropy or narrowing of the gap by vibrations.", "lab_check": {"result": "This kind missed most of the marks that were set before it was compared with measurements. Only its levels passed. The figures are HSE06's, mostly for Si, Ge and GaN, and no gate oxide or silicon nitride was checked.", "levels": "Passed in HSE06 and DD-r²SCAN, and missed in the other two. 55 of 57 were found, and missed by 0.13 eV on average (10% of the gap), and by up to 0.67. DD-r²SCAN's missed by 0.13, HISS's by 0.18 and r²SCAN's by 0.28. Differences within a host missed by 0.14 eV, which is 90% of their mean size, though those over 0.2 eV had the right sign in 93% of pairs. The only three in oxides (Ga₂O₃ and ZnO) were all about 0.4 eV too shallow (34 to 71% of their depth). HSE06's gaps of GaN and AlN are 8% too narrow, and the other hybrids' 5 to 16% too wide. Oxides' gaps may be further off.", "relaxation_energies": "Missed. 20 were too large by 0.17 eV on average (53% of the measured mean), as an offset and not a factor, and the other hybrids' were larger still. In GaN about 0.07 eV of that comes from how the measured ones are defined. Changes within a host were good to 28%, and those over 0.1 eV had the right sign in 96% of pairs. Ten phonon energies were 37% too low, largely as they leave out the ions beyond the cell.", "light": "Missed. All 16 energies were too low, by 0.45 eV on average (17%; DD-r²SCAN's missed by 12% and HISS's by 11%) and by up to 1.3 in ZnO, though changes over 0.2 eV within a host all had the right sign. Ten widths in GaN were within 11% on average, but their order was unreliable.", "cross_sections": "Missed badly. 30 of 44 got a value. The 16 that release under three times their relaxation energy were off by a median factor of 10, and by up to 10⁵. The other 14 were off by a median factor of about 6,000, and by up to 10¹⁰ or more, nearly all too low, as were all 7 at attractive centres.", "barriers": "Missed. The cross-sections' own had a value for only 11, which missed by 0.02 eV on average, or as much as their size. Of the 16 classical barriers on the curves, 8 were under 0.1 eV, and the rest were 0.12 to 2.3 eV. So a high barrier or a small cross-section here doesn't show that the real capture is slow."}, "known_error": "A random sample, of 69 levels of 25 defects, was repeated in HSE06 in a cell about twice as large, at one k-point. In gaps over 2 eV the levels moved by 0.3% of the gap on average, the relaxation energies by 1.5% of their mean and the barriers by 5% of theirs. In narrower gaps those were 1.3%, 7% and 27%, the last mostly in a few cases. Cross-sections typically moved under twofold, but at worst by over 10⁵ (in Ge). By the later, fuller set of those repeats, about one in nine distances between the minima, and one in seven Huang–Rhys factors, moved by 10% or more. Searching 26 crossings in all coordinates changed their barriers by about 20% of their mean, and lowered 5 by over 0.1 eV. In a small cell, VASP's HSE06 repeated 172 sums of the two relaxation energies to 0.3% of their mean in the wider gaps, and to 0.5% in the narrower. In one more it ended in another electronic state, and was 55% higher. A barrier that rests on an extended curve is rough. Searching 61 defects again, with three times the random moves, found a lower state at 7 of their 183 stable charges (4%).", "definitions": "Q is the mass-weighted distance along the straight line from the higher charge's minimum (x = 0) to the lower's (x = 1). A charge's relaxation energy is its energy at the other's structure above its own minimum. Its phonon energy is from the cell's curvature along Q about that minimum, and its Huang–Rhys factor counts the phonons in its relaxation. A barrier on the curves is the least classical energy at which the two states meet, with the carrier at its band's edge. Tunnelling or a crossing off the line can make a real activation energy far lower, and a repulsive centre's field adds to it. Marcus's is (released − λ)²/4λ, for the mean relaxation energy λ, where the two are within twofold. A capture is inverted if it releases more than the final charge's relaxation energy. Light's energies are vertical ones, between the level and that band's edge. They're given where they lie in the gap and both charges keep the carrier on the defect, and don't show that it glows. A width is at half height, for a Gaussian. It takes one vibration along the line for all those in the cell, and so is narrower than they would give wherever soft and stiff ones both take part. A cross-section is for direct capture by many phonons alone, into one final structure, and is the coefficient over √(3kT/m), with the density-of-states mass. It leaves out capture through excited or hydrogen-like states, other vibrations, Auger capture and light, so a real one can be far larger. The carrier is taken to be in its band, though many oxides trap holes by themselves. A host's atom between the sites, with an empty site beside it, has sometimes just swung aside by about 1 Å, with its bonds whole. A small v is a vacancy.", "notes_with_values_in_HSE06_unless_they_name_another_method": ["Some of these results are doubtful; see the notes after them."], "band_gap_eV": {"HSE06": 7.82, "DD-r²SCAN": 10.58, "HISS": 8.97, "r²SCAN": 6.61}, "level_above_valence_band_eV": {"HSE06": 3.59, "DD-r²SCAN": 5.23, "HISS": 4.29, "r²SCAN": 2.66}, "distance_between_the_minima_u½Å": {"HSE06": 3.26, "DD-r²SCAN": 3.23, "HISS": 3.22, "r²SCAN": 3.27}, "longest_move_of_an_atom_Å": {"HSE06": 0.54, "DD-r²SCAN": 0.53, "HISS": 0.53, "r²SCAN": 0.54}, "part_of_each_relaxation_energy_from_ions_beyond_the_cell_eV": 0.33, "states": [{"charge": 2, "net_spin_μB": 0, "structure_in_HSE06": "One Si lies between the sites, with 4 O at 1.58 to 1.81 Å. A 2-fold site of O is empty, 3.00 Å from the Si. A 2-fold site of O is empty, 5.57 Å from the Si. A 4-fold site of Si is empty, 1.38 Å from the Si. Of the host's other atoms, these have drawn together: Si–Si from 3.06 to 2.42 Å.", "relaxation_energy_eV": {"HSE06": 1.65, "DD-r²SCAN": 1.74, "HISS": 1.73, "r²SCAN": 1.58}, "phonon_energy_meV": {"HSE06": 32, "DD-r²SCAN": 33, "HISS": 33, "r²SCAN": 31}, "Huang_Rhys_factor": {"HSE06": 44.0, "DD-r²SCAN": 45.0, "HISS": 45.0, "r²SCAN": 43.0}}, {"charge": 1, "net_spin_μB": 1, "structure_in_HSE06": "One Si lies between the sites, with 4 O at 1.58 to 1.81 Å. A 2-fold site of O is empty, 3.02 Å from the Si. A 2-fold site of O is empty, 5.59 Å from the Si. A 4-fold site of Si is empty, 1.40 Å from the Si. Of the host's other atoms, these have drawn together: Si–Si from 3.06 to 2.41 Å.", "relaxation_energy_eV": {"HSE06": 1.78, "DD-r²SCAN": 1.81, "HISS": 1.82, "r²SCAN": 1.75}, "phonon_energy_meV": {"HSE06": 42, "DD-r²SCAN": 42, "HISS": 42, "r²SCAN": 41}, "Huang_Rhys_factor": {"HSE06": 37.0, "DD-r²SCAN": 38.0, "HISS": 38.0, "r²SCAN": 37.0}}], "electron_capture": {"reaction": "v_O–v_O(+2) + e⁻ → v_O–v_O(+1)", "centre": "attractive", "energy_released_eV": {"HSE06": 4.24, "DD-r²SCAN": 5.35, "HISS": 4.69, "r²SCAN": 3.95}, "barrier_on_the_curves_eV": {"HSE06": "not found, as the level stops moving", "DD-r²SCAN": "not found, as the level stops moving", "HISS": "not found, as the level stops moving", "r²SCAN": "not found, as the level stops moving"}, "Marcus's_barrier_eV": {"HSE06": 0.92, "DD-r²SCAN": 1.81, "HISS": 1.2, "r²SCAN": 0.78}, "emitted_light_eV": {"HSE06": 2.46, "DD-r²SCAN": 3.54, "HISS": 2.87, "r²SCAN": 2.19}, "absorbed_light_that_frees_the_carrier_eV": {"HSE06": 5.89, "DD-r²SCAN": 7.09, "HISS": 6.42, "r²SCAN": 5.53}, "no_cross_section": "The curves give none."}, "hole_capture": {"reaction": "v_O–v_O(+1) + h⁺ → v_O–v_O(+2)", "centre": "repulsive", "energy_released_eV": {"HSE06": 3.59, "DD-r²SCAN": 5.23, "HISS": 4.29, "r²SCAN": 2.66}, "barrier_on_the_curves_eV": {"DD-r²SCAN": "over 2.5"}, "Marcus's_barrier_eV": {"HSE06": 0.51, "DD-r²SCAN": 1.68, "HISS": 0.89, "r²SCAN": 0.15}, "emitted_light_eV": {"HSE06": 1.93, "DD-r²SCAN": 3.49, "HISS": 2.56, "r²SCAN": 1.08}, "its_width_at_0_K_eV": {"HSE06": 0.66, "DD-r²SCAN": 0.69, "HISS": 0.68, "r²SCAN": 0.65}, "absorbed_light_that_frees_the_carrier_eV": {"HSE06": 5.37, "DD-r²SCAN": 7.04, "HISS": 6.1, "r²SCAN": 4.41}, "doubts_on_the_cross_section": "A point charge overstates the repulsion of so heavy or weakly screened a carrier.", "direct_multiphonon_cross_section_at_300_K_cm²": {"HSE06": "under 1e-24", "DD-r²SCAN": "under 1e-24", "HISS": "under 1e-24", "r²SCAN": "under 1e-24"}, "in_HSE06": {"coupling_eV_per_u½Å": 0.019, "coupling_taken_at": "v_O–v_O(+1)", "Sommerfeld_factor_at_300_K": 4.2e-10}}, "agreement_between_methods": {"the_level_lies": {"in the gap's lower half": "HSE06, DD-r²SCAN, HISS and r²SCAN"}, "the_electron's_capture_is": {"inverted": "HSE06, DD-r²SCAN, HISS and r²SCAN"}, "the_hole's_capture_is": {"inverted": "HSE06, DD-r²SCAN, HISS and r²SCAN"}, "range_of_λ_among_the_hybrids_as_percent_of_its_mean": 3}, "atoms_in_HSE06": {"orbital_that_takes_the_carrier": "By Löwdin's projections at x = 0.4 and one k-point, which can make like atoms differ, it has 69% on Si2 (mostly p), 8% on Si3 (mostly p), 7% on O8 (mostly p) and 6% on O5 (mostly p), and 1% on the half of the atoms that is furthest from the defect.", "bonds_and_near_distances_that_change_most_Å_from_+2_to_+1": ["Si1–Si2 5.253 → 4.848", "O8–Si2 1.561 → 1.635", "O5–Si2 1.583 → 1.642", "Si4–O5 1.663 → 1.613", "Si5–O8 1.651 → 1.606", "O6–Si3 1.586 → 1.619", "O7–Si3 1.591 → 1.622"], "shortest_distances_between_a_vacancy's_neighbours_Å": ["Si–Si 2.42 → 2.41 (3.06 in the perfect crystal)", "Si–Si 5.25 → 4.85 (3.06 in the perfect crystal)"], "columns": "atom | place at x = 0, in Å from the defect's middle | move to x = 1, in Å | moments at x = 0 and 1, in μB | Bader charges likewise", "nearest_atoms": ["Si1 | -1.59 1.05 -1.59 | 0.00 0.00 -0.01 | 0.00 0.01 | 3.33 3.33", "Si2 | 1.10 -2.11 1.62 | -0.03 0.51 -0.17 | 0.00 0.63 | 1.85 1.74", "O1 | -1.97 1.68 -0.18 | 0.00 0.01 -0.01 | 0.00 0.00 | -1.67 -1.67", "O2 | -1.99 -0.47 -1.69 | 0.00 0.01 -0.01 | 0.00 0.00 | -1.66 -1.67", "O3 | -0.07 1.26 -2.00 | 0.00 0.00 -0.02 | 0.00 0.00 | -1.66 -1.67", "Si3 | 3.09 -2.06 3.00 | -0.12 0.04 -0.11 | 0.00 0.11 | 3.13 2.50", "O4 | -2.51 2.02 -2.81 | 0.00 0.01 -0.01 | 0.00 0.00 | -1.70 -1.70", "O5 | 1.00 -2.58 0.11 | 0.01 0.03 0.00 | 0.00 0.06 | -1.65 -1.68", "O6 | 4.38 -2.23 2.08 | 0.00 0.01 0.02 | 0.00 0.01 | -1.67 -1.68", "O7 | 3.14 -0.76 3.91 | 0.01 -0.02 0.01 | 0.00 0.00 | -1.67 -1.68", "O8 | -0.28 -1.91 2.31 | 0.04 -0.08 0.03 | 0.00 0.07 | -1.66 -1.68", "Si4 | 1.81 -3.79 -0.69 | -0.02 0.04 0.05 | 0.00 0.01 | 3.35 3.35", "Si5 | -1.79 -1.78 2.96 | 0.07 -0.03 -0.02 | 0.00 0.01 | 3.35 3.35"]}, "curves_in_HSE06": {"columns": "x | Q in u½Å | the cell's energy in eV above its own minimum, of v_O–v_O(+2) | of v_O–v_O(+1). Brackets mark a point that the curve leaves out, as one charge's electrons are changing their state there or before it, and a dash one that wasn't obtained.", "points": ["-1.26 | -4.10 | 2.590 | –", "-0.95 | -3.08 | 1.412 | –", "-0.65 | -2.11 | 0.627 | (1.945)", "-0.34 | -1.09 | 0.156 | (1.748)", "0.00 | 0.00 | 0.000 | (1.449)", "0.20 | 0.65 | 0.050 | 1.076", "0.40 | 1.30 | 0.199 | 0.670", "0.60 | 1.96 | 0.452 | 0.322", "0.80 | 2.61 | 0.821 | 0.085", "1.00 | 3.26 | 1.321 | 0.000", "1.26 | 4.11 | 2.180 | 0.156", "1.51 | 4.91 | 3.219 | 0.601", "1.77 | 5.79 | 4.540 | 1.384", "2.07 | 6.76 | 6.188 | 2.562"]}, "host_crystal": {"primitive_cell_Å": ["4.9192 0.0000 0.0000", "-2.4596 4.2602 0.0000", "0.0000 0.0000 5.4160"], "supercell_matrix": [[-2, 1, 0], [-2, -3, 0], [2, 1, 2]], "nearest_image_Å": 13, "means_over_directions_in_r²SCAN": {"optical_permittivity": 2.4, "static_permittivity": 4.5, "mean_longitudinal_optical_phonon_meV": 124}, "masses_of_one_band_and_valley_in_HSE06": {"electron": {"density_of_states": 0.49, "harmonic_mean": 0.49}, "hole": {"density_of_states": 4.2, "harmonic_mean": 3.0}}}, "notes_on_the_results": {"notes_with_values_in_HSE06_unless_they_name_another_method": ["v_O–v_O(+1) is never the lowest charge (a negative U), by at least 0.74 eV: +2 and 0 are equal at 2.84 eV from the valence band's edge.", "In HSE06, DD-r²SCAN, HISS and r²SCAN the charge correction of v_O–v_O(+2) is large or fits poorly, so the level is less sure.", "In HSE06, DD-r²SCAN, HISS and r²SCAN the level stops moving along the line before it reaches the conduction band. An excited state, which an extended curve may follow, or other motions could still take it there, so this doesn't show that electrons are captured slowly.", "In HSE06, DD-r²SCAN, HISS and r²SCAN the curves leave out one or more points at or between the minima, from where the energy or slope breaks from their trend, so barriers beyond that are less sure.", "A level that involves a strongly relaxed state can depend on the cell. "]}, "run_times": ["HSE06 relaxation and search for lower electronic states in our DFT code, 3 runs (142 atoms): 17 to 42 s each on one H100.", "HSE06 in our DFT code: both charges' relaxations, the points of both curves, and the searches for lower electronic states (142 atoms): 119 s on one H100.", "HSE06 relaxation of the perfect supercell, and band edges in the primitive cell, in our DFT code (144 atoms): 15 s on one H200.", "HSE06 electron–phonon couplings with the band edges in our DFT code (142 atoms): 105 s on one H100.", "DD-r²SCAN in our DFT code: both charges' relaxations, the points of both curves, and the searches for lower electronic states (142 atoms): 164 s on one H100.", "DD-r²SCAN relaxation of the perfect supercell, and band edges in the primitive cell, in our DFT code (144 atoms): 14 s on one H200.", "HISS in our DFT code: both charges' relaxations, the points of both curves, and the searches for lower electronic states (142 atoms): 150 s on one H100.", "HISS relaxation of the perfect supercell, and band edges in the primitive cell, in our DFT code (144 atoms): 24 s on one H200.", "r²SCAN in our DFT code: both charges' relaxations, the points of both curves, and the searches for lower electronic states (142 atoms): 506 s on 32 vCPUs (Intel Xeon 6975P-C).", "r²SCAN relaxation of the perfect supercell, and band edges in the primitive cell, in our DFT code (144 atoms): 10 s on 32 vCPUs (AMD EPYC)."]}